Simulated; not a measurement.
{"formula": "Cs2NiH6", "space_group": "Fm-3m", "property": "refractive index and optical absorption", "method": {"name": "r²SCAN by independent particles, moved to HSE06's gap, without excitons, local fields, phonons or spin–orbit coupling", "program": "dft", "known_error": "In our tests on 54 crystals with direct gaps over 1.2 eV, it missed the refractive index measured below the gap by 3% on average, while Abbe numbers were about a quarter too high, and absorption near the edge was often only half the measured."}, "notes": ["The onsets share the error of HSE06's gap. In our tests on eight compounds of Cr, Fe, Co or Ni without moments, HSE06's gap was always wider than the measured one, by 0.5 to 2.3 eV, about as much as it lay above plain r²SCAN's.", "The remaining notes are on the crystal's structure and ground state.", "The gap in r²SCAN is typically 20 to 30% too narrow, by our tests."], "caution": "Some of these results are doubtful; see the notes after them.", "structure": {"cell": {"a": 8.78}, "sites": [["Cs", "8c", 0.25, 0.25, 0.25], ["Ni", "4a", 0, 0, 0], ["H", "24e", 0.1708, 0, 0]], "relaxed_in": "r²SCAN", "starting_structure": "a calculated one from the Alexandria database"}, "values": {"refractive_index_at_long_wavelengths": 1.72, "electronic_permittivity": 2.95, "refractive_index_at_589_nm": 1.76, "abbe_number": 21, "onset_of_direct_absorption_at_1_per_μm_eV": 4.55, "onset_above_band_gap_eV": 0.05, "onset_of_direct_absorption_at_10_per_μm_eV": 4.98, "direct_absorption_at_589_nm_per_μm": 0, "efficiency_of_an_ideal_solar_cell_0.5_μm_thick_by_direct_absorption_percent": 0.0}, "ground_state": {"method": "r²SCAN", "program": "dft", "energy_above_hull_meV_per_atom": 0, "magnetic_order": "none"}, "notes_on_the_results": {"notes": ["Every transition is moved up by 0.73 eV, which makes the least direct gap 4.50 eV, as in HSE06. That is also its band gap.", "The transition across r²SCAN's least direct gap, at X, is forbidden or nearly so: its Kane energy 2|p|²/m is under 0.01 eV. The first transition at that point whose mean Kane energy is 1 eV or more lies 0.70 eV higher.", "Up to 12 eV, the mean ε₂, smoothed by 0.1 eV, has 6 peaks, of which the lowest in energy and the most prominent are 4.3 at 5.3 eV, 8.5 at 5.8 eV, 2.2 at 7.2 eV and 3.1 at 9.3 eV.", "Spin–orbit coupling, which is left out, narrows the band gap by 0.08 eV, and may move the onsets by as much."]}, "run_times": {"this_property": ["HSE06 single point with band energies, 2 runs (9 atoms, 3×3×3 k-mesh): 6 s (bands at 3 k-points) and 9 s (bands at 1 k-point) on 16 vCPUs (Intel Xeon).", "r²SCAN single point with independent-particle optics (9 atoms, 5×5×5 k-mesh, 60 bands, k·p interpolation between the k-points): 14 s on 4 vCPUs (Intel Xeon).", "r²SCAN single point with independent-particle optics (9 atoms, 5×5×5 k-mesh, 1 k-point for the optics, 24 empty bands): 6 s on 4 vCPUs (Intel Xeon).", "Together these used 5.3 vCPU-minutes."]}}